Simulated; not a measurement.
{"property": "core-level binding energies and their shifts (XPS)", "surface": "α-quartz SiO₂(10-10) with 7.6 vicinal silanols per nm²", "species": "SiMe3(NMe2) ((dimethylamino)trimethylsilane), after a reaction on the surface. It has become C5H16NSi (with H from the slab, with no bond to the surface). Within the slab 1 O–H bond opened.", "structure_from": "r²SCAN+rVV10 in our DFT code relaxed it, after a search with a learned potential. That search was for the whole adsorbate and met this product on the way, so other products may lie lower, and the barrier to it wasn't calculated. In that functional it lies at -1.04 eV from the clean slab and the free adsorbate.", "series": ["Core levels of the products of the adsorption of SiMe3(NMe2) on hydroxylated SiO₂, changing its form and face"], "slab": "The slab was cut from the bulk crystal, with six planes of Si. Its lowest layers are held at the bulk's places, and their cut bonds are capped with OH. Its top was annealed with the learned potential PET-MAD-S 1.6, and r²SCAN+rVV10 then chose among several forms. Here its cell has 31 Si, 70 O, 35 H, 5 C and N in all, on 1.31 nm², which makes 0.76 of the added species per nm².", "definition": "A binding energy is the energy that takes one electron out of that atom's core shell, with the other electrons relaxed and the nuclei held, as in the main line of an X-ray photoelectron spectrum (XPS). It counts from the clean face's vacuum level, with the substrate's own lines held where they are on the clean face, as spectra are aligned in practice. A measured spectrum counts from the sample's Fermi level, and so lies several eV lower, so it's the distances between the lines here, the substrate's included, that compare with one. A shift is this line less the other, so that a positive one is a higher binding energy. Its initial-state part is the change in the depth of the shell's Kohn–Sham level without a hole, and its final-state part is the rest, which is negative where the hole is better screened. Satellites, multiplets and vibrations are left out.", "method": "Plane-wave PAW DFT in VASP 6.6.1, in r²SCAN, HSE06 and PBEsol, all on that one structure, with a cutoff of 450 eV, real-space projectors, Gaussian smearing of 0.05 eV, the Γ point, and the Coulomb kernel cut off across the vacuum. The PAW files are Si_GW, O, H, C and N_GW. Each energy is the difference of two self-consistent total energies, with and without the hole (ΔSCF). The hole is spherical and has no spin, and the rest of the core is frozen. The runs have no spin. The electron leaves the slab. Our own classical correction turns the thin slab, with a hole in every cell, into a thick solid with one hole. It treats the hole as a charge in a layered dielectric (after Komsa and Pasquarello, Phys. Rev. Lett. 110, 095505, 2013), whose permittivity is the slab's own answer to a field in r²SCAN. With a hole the bands' fillings are held, with few or no empty bands, so VASP's warnings of too few bands and of their order are expected. The energy is minimised until a step gains under 3 meV, or for at most 16 steps (twice, if those still gain over 30), in PBEsol from the ground state's orbitals, and then in each other functional from the last one's. That aims at the state which grows out of the ground state, though where the hole pulls an empty level down, electrons can drift into it. Charges are Bader's, from critic2, and count the hole's own. They're only a rough guide to a shift, since a hole makes its atom's basin swell, and the border between two atoms of one element moves easily. So a species' gain of Bader electrons overstates what the hole draws from the slab, most of all where its atom is bonded to the surface. A bond here is a distance within about 0.4 Å of the sum of two covalent radii. For H that is 0.3 Å, so a line's fragment may be named without an H that bridges to the surface.", "scale": "The calculation gives only differences, so each functional is made to match one measured line of each element, which no shift depends on: Si 2p3/2 at 107.1 eV in SiH4 gas (our estimate from the 107.3 eV that Ozaki et al., 2016 give for Si 2p, which we take for the doublet's centre); N 1s at 405.52 eV in NH3 gas (as given by Jana and Herbert, 2023); C 1s at 290.84 eV in CH4 gas (as given by Wang and Chong, 2025); O 1s at 539.9 eV in H2O gas (as given by Ozaki et al., 2016).", "known_errors": "Our lab check was on OH, water and small molecules on oxides, half of them on TiO₂. r²SCAN missed 14 measured shifts between two lines of one element in one sample by 0.30 eV on average, or 11% of their mean size (HSE06 by 0.31 eV and PBEsol by 0.29 eV), and by 1.1 at most, and had the right sign in 14 of the 14 of 0.2 eV or more. It missed 4 distances between lines of unlike elements by 0.34 eV on average, or 0.16% (HSE06 by 0.26 eV and PBEsol by 0.53 eV), and by 0.5 at most. That met our own marks. It had no case like this one, with such a species on this sort of substrate, so these values' errors may be larger. On the molecules by which we chose the PAW files, r²SCAN's shifts differed on average from those of all-electron PySCF, whose whole core relaxes, by 0.18 eV for Si (7%; 6 molecules; 0.11 eV in the final-state part alone), 0.04 eV for N (1%; 8 molecules; 0.02 eV in the final-state part alone), 0.05 eV for C (1%; 10 molecules; 0.03 eV in the final-state part alone) and 0.03 eV for O (2%; 8 molecules; 0.05 eV in the final-state part alone). In tests on a few insulators and semiconductors, a line moved by 0.03 eV on average and 0.16 at most with the holes twice as far apart, at the same coverage (21 holes, in PBEsol); by 0.03 eV on average and 0.10 at most with a thicker slab (9 holes, in PBEsol); by 0.01 eV on average and 0.08 at most with a finer k-mesh (15 holes, in PBEsol); by 0.03 eV on average and 0.13 at most with a cutoff of 600 eV and exact projectors (9 holes, in r²SCAN). Between our thin slabs of one compound, the distance of the substrate's own lines from each other varies by up to about 0.4 eV (0.7 in SrTiO₃). No shift of a surface species from a free molecule was checked against measurements, and such a one also has the error of the face's vacuum level. The lines are for this coverage, and include the field of the species in the other cells. In three PBEsol tests outside metals, a quarter of the coverage moved a line by 0.14 to 0.37 eV, or 14 to 27% of the species' change to the vacuum level. A line also depends on its structure: bonds 0.02 Å shorter moved one molecule's Hf 4f by 0.22 eV.", "substrate": {"about": "Its own lines are of a hole on one atom near the clean slab's middle, which is only 5 Å under its outermost atoms, moved by their initial-state shifts to the mean of that element's atoms there.", "binding_energy_eV": {"Si 2p3/2": {"r²SCAN": 108.79, "HSE06": 108.83, "PBEsol": 108.53}, "O 1s": {"r²SCAN": 538.12, "HSE06": 538.09, "PBEsol": 538.08}}, "electronic_permittivity_in_the_slab's_middle_in_r²SCAN": 2.4, "change_of_the_vacuum_level_from_the_clean_face's_in_r²SCAN_eV": -1.45}, "lines": [{"line": "Si 2p3/2", "atom": "Si1", "which_is": "Si in C5H16NSi (which has no bond to the surface), bonded to N and 3 C", "atoms_like_it_with_itself": 1, "bond_lengths_ang": {"N": [1.83], "C": [1.85, 1.85, 1.86]}, "height_over_the_clean_face's_outermost_heavy_atom_ang": 2.9, "binding_energy_eV": {"r²SCAN": 107.29, "HSE06": 107.34, "PBEsol": 107.21}, "shifts": [{"from": "the substrate's own line", "eV": {"r²SCAN": -1.5, "HSE06": -1.49, "PBEsol": -1.32}, "initial-state_part_in_r²SCAN_eV": -1.14, "final-state_part_in_r²SCAN_eV": -0.36}, {"from": "free SiMe3(NMe2)'s Si bonded to N and 3 C", "eV": {"r²SCAN": 1.43, "HSE06": 1.46, "PBEsol": 1.35}, "initial-state_part_in_r²SCAN_eV": 2.07, "final-state_part_in_r²SCAN_eV": -0.64}], "in_r²SCAN": {"bader_charge_without_and_with_the_hole_e": [2.84, 2.0], "species'_gain_of_bader_electrons_with_the_hole": 0.07, "correction_for_the_hole's_images_already_included_eV": 2.86}}, {"line": "N 1s", "atom": "N2", "which_is": "N in C5H16NSi (which has no bond to the surface), bonded to H, 2 C and Si", "atoms_like_it_with_itself": 1, "bond_lengths_ang": {"H": [1.13], "C": [1.48, 1.48], "Si": [1.83]}, "hydrogen_bonds": ["donated to O, 1.39 Å from the H"], "height_over_the_clean_face's_outermost_heavy_atom_ang": 2.0, "binding_energy_eV": {"r²SCAN": 406.28, "HSE06": 406.36, "PBEsol": 406.32}, "shifts": [{"from": "free SiMe3(NMe2)'s N bonded to 2 C and Si", "eV": {"r²SCAN": 2.54, "HSE06": 2.6, "PBEsol": 2.43}, "initial-state_part_in_r²SCAN_eV": 3.29, "final-state_part_in_r²SCAN_eV": -0.75}], "in_r²SCAN": {"bader_charge_without_and_with_the_hole_e": [-1.45, -1.3], "species'_gain_of_bader_electrons_with_the_hole": 0.11, "correction_for_the_hole's_images_already_included_eV": 2.78}}, {"line": "C 1s", "atom": "C3", "which_is": "C in C5H16NSi (which has no bond to the surface), bonded to 3 H and N", "atoms_like_it_with_itself": 2, "bond_lengths_ang": {"H": [1.09, 1.09, 1.09], "N": [1.48]}, "height_over_the_clean_face's_outermost_heavy_atom_ang": 2.1, "binding_energy_eV": {"r²SCAN": 292.16, "HSE06": 292.21, "PBEsol": 292.05}, "shifts": [{"from": "free SiMe3(NMe2)'s C bonded to 3 H and N", "eV": {"r²SCAN": 0.99, "HSE06": 1.04, "PBEsol": 0.91}, "initial-state_part_in_r²SCAN_eV": 1.73, "final-state_part_in_r²SCAN_eV": -0.74}], "in_r²SCAN": {"bader_charge_without_and_with_the_hole_e": [0.23, -0.77], "species'_gain_of_bader_electrons_with_the_hole": 0.08, "correction_for_the_hole's_images_already_included_eV": 2.78}}, {"line": "C 1s", "atom": "C4", "which_is": "C in C5H16NSi (which has no bond to the surface), bonded to 3 H and Si", "atoms_like_it_with_itself": 2, "bond_lengths_ang": {"H": [1.09, 1.09, 1.09], "Si": [1.85]}, "height_over_the_clean_face's_outermost_heavy_atom_ang": 2.2, "binding_energy_eV": {"r²SCAN": 290.43, "HSE06": 290.47, "PBEsol": 290.41}, "shifts": [{"from": "free SiMe3(NMe2)'s C bonded to 3 H and Si", "eV": {"r²SCAN": 0.75, "HSE06": 0.77, "PBEsol": 0.67}, "initial-state_part_in_r²SCAN_eV": 1.48, "final-state_part_in_r²SCAN_eV": -0.73}], "in_r²SCAN": {"bader_charge_without_and_with_the_hole_e": [-0.8, -1.43], "species'_gain_of_bader_electrons_with_the_hole": 0.06, "correction_for_the_hole's_images_already_included_eV": 2.8}}, {"line": "C 1s", "atom": "C5", "which_is": "C in C5H16NSi (which has no bond to the surface), bonded to 3 H and Si", "atoms_like_it_with_itself": 1, "bond_lengths_ang": {"H": [1.09, 1.09, 1.09], "Si": [1.86]}, "height_over_the_clean_face's_outermost_heavy_atom_ang": 4.7, "binding_energy_eV": {"r²SCAN": 291.0, "HSE06": 291.05, "PBEsol": 290.98}, "shifts": [{"from": "free SiMe3(NMe2)'s C bonded to 3 H and Si", "eV": {"r²SCAN": 1.33, "HSE06": 1.36, "PBEsol": 1.24}, "initial-state_part_in_r²SCAN_eV": 1.88, "final-state_part_in_r²SCAN_eV": -0.55}], "in_r²SCAN": {"bader_charge_without_and_with_the_hole_e": [-0.77, -1.41], "species'_gain_of_bader_electrons_with_the_hole": 0.06, "correction_for_the_hole's_images_already_included_eV": 3.01}}, {"line": "O 1s", "atom": "O6", "which_is": "surface O bonded to Si", "atoms_like_it_with_itself": 1, "bond_lengths_ang": {"Si": [1.58]}, "hydrogen_bonds": ["accepted from O, 1.50 Å from the H", "accepted from N, 1.39 Å from the H"], "height_over_the_clean_face's_outermost_heavy_atom_ang": -0.4, "binding_energy_eV": {"r²SCAN": 536.11, "HSE06": 536.03, "PBEsol": 536.18}, "shifts": [{"from": "the substrate's own line", "eV": {"r²SCAN": -2.01, "HSE06": -2.06, "PBEsol": -1.89}, "initial-state_part_in_r²SCAN_eV": -1.53, "final-state_part_in_r²SCAN_eV": -0.48}], "in_r²SCAN": {"bader_charge_without_and_with_the_hole_e": [-1.51, -0.85], "correction_for_the_hole's_images_already_included_eV": 2.55}}], "agreement_of_the_functionals": {"shifts_whose_sign_they_agree_on": 7, "shifts_whose_sign_they_disagree_on": 0, "their_mean_span": "0.14 eV, or 9% of the shifts' mean size"}, "clean_face's_top_atoms'_binding_energies_in_r²SCAN_eV": ["O bonded to H and Si, 0.0 Å deep: 538.27", "O bonded to H and Si, 0.3 Å deep: 538.90", "Si bonded to 4 O, 1.3 Å deep: 108.78", "O bonded to 2 Si, 1.1 Å deep: 538.25", "O bonded to 2 Si, 1.6 Å deep: 538.41", "O bonded to 2 Si, 2.6 Å deep: 538.11"], "structure": {"about": "In Å, with z along the outward normal. The atoms with lines are numbered, and the rest of the species and the slab's nearest atoms follow.", "cell_ang": [[11.121, 0.0, 0.0], [0.937, 11.766, 0.0], [0.0, 0.0, 25.0]], "atoms": ["Si1 0.00 0.00 0.00", "N2 -1.58 -0.42 -0.83", "C3 -2.61 0.64 -0.73", "C4 1.28 -1.16 -0.67", "C5 -0.26 -0.24 1.83", "O6 -0.98 -0.95 -3.22", "H -1.33 -0.56 -1.93", "H 1.39 -1.01 -1.75", "H 2.25 -0.94 -0.21", "H 1.05 -2.21 -0.50", "C 0.34 1.77 -0.44", "H 1.38 2.01 -0.21", "H -0.30 2.47 0.11", "H 0.19 1.93 -1.50", "H -1.12 0.33 2.20", "H 0.62 0.11 2.37", "H -0.41 -1.29 2.09", "C -2.14 -1.74 -0.44", "H -1.38 -2.50 -0.58", "H -2.99 -1.95 -1.09", "H -2.47 -1.72 0.60", "H -2.24 1.56 -1.19", "H -2.87 0.83 0.31", "H -3.50 0.31 -1.27", "H -0.41 -2.32 -3.01", "Si -0.50 0.01 -4.37", "H -4.95 -0.13 -2.95", "O -4.59 -1.03 -2.85", "H 2.17 2.24 -2.88", "H 0.54 3.89 -2.91", "O -0.02 -3.26 -2.89", "O -0.70 1.58 -3.95", "H 2.25 -3.19 -2.95", "O 1.10 -0.11 -4.66", "O -1.28 -0.24 -5.78", "O -1.59 3.70 -2.83", "O 2.58 1.35 -2.86", "O 1.48 3.84 -3.13", "O -5.42 1.51 -3.19", "O -3.43 -3.11 -3.89", "Si 2.52 0.50 -4.24", "O 3.55 -0.73 -4.00", "O 3.19 -3.23 -3.18", "Si -1.73 2.80 -4.18", "Si -4.43 -1.88 -4.21", "O -3.20 2.17 -4.44", "H -2.03 4.57 -2.85", "Si -0.14 -4.20 -4.19"]}, "run_times": ["the ground state of a slab in VASP, in PBEsol and then r²SCAN and then HSE06, with its answer to a field (142 atoms): 951 s on 16 vCPUs (Intel Xeon).", "a core hole of a slab in VASP, in PBEsol and then r²SCAN and then HSE06, 6 runs (142 atoms): 539 to 1,226 s each on 16 vCPUs (AMD EPYC, Intel Xeon)."]}